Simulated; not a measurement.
{"formula": "Ca3Mg2Al", "space_group": "P4/mmm", "property": "electric field gradients and quadrupole couplings", "method": {"name": "r²SCAN", "program": "dft", "known_error": "In our tests on 74 crystals, 83 quadrupole couplings of various elements lay typically 10% from the measured ones, and within 25% four times in five, though small ones can be far off."}, "notes": ["The gradients are for atoms at rest. Vzz is the tensor's principal value of largest size. A coupling is the size of eQVzz/h, for the isotope's tabulated quadrupole moment Q (Stone, IAEA, INDC(NDS)-0833, 2021). A site's number counts its element's sites in the structure's order."], "caution": "Some of these results are doubtful; see the notes after them.", "structure": {"cell": {"a": 3.831, "c": 11.947}, "sites": [["Ca", "1a", 0, 0, 0], ["Ca", "2g", 0, 0, 0.3502], ["Mg", "2h", 0.5, 0.5, 0.1761], ["Al", "1d", 0.5, 0.5, 0.5]], "relaxed_in": "r²SCAN", "starting_structure": "a calculated one from the Alexandria database"}, "values": {"sites": {"Ca1": {"Vzz_1e21_V_per_m2": -0.54, "asymmetry": 0.0, "isotope": "43Ca", "quadrupole_coupling_size_MHz": 0.533, "highest_NQR_line_MHz": 0.114}, "Ca2": {"Vzz_1e21_V_per_m2": 0.16, "asymmetry": 0.0, "isotope": "43Ca", "quadrupole_coupling_size_MHz": 0.159, "highest_NQR_line_MHz": 0.034}, "Mg": {"Vzz_1e21_V_per_m2": 0.14, "asymmetry": 0.0, "isotope": "25Mg", "quadrupole_coupling_size_MHz": 0.655, "highest_NQR_line_MHz": 0.196}, "Al": {"Vzz_1e21_V_per_m2": -0.76, "asymmetry": 0.0, "Vzz_axis": "along c", "isotope": "27Al", "quadrupole_coupling_size_MHz": 2.7, "highest_NQR_line_MHz": 0.81}}}, "ground_state": {"method": "r²SCAN", "program": "dft", "energy_above_hull_meV_per_atom": 46, "magnetic_order": "none"}, "notes_on_the_results": {"notes": ["By Löwdin's projections, Al's p orbital along the axis of Vzz holds 1.04 electrons, and the two across it 0.80 each on average. These counts move charge from anions to cations, so they compare only between sites with like neighbours, and to about 0.03 electron. In our tests such counts followed large changes of a gradient, but not always those of about 10%.", "At Ca1, Ca2 and Mg, a coarser mesh of k-points may change the gradient by up to a quarter, or by 0.04 × 10²¹ V/m² where it is small."]}, "run_times": {"this_property": ["r²SCAN single point with electric field gradients (6 atoms, 2,250 k-points): 6 s on 16 vCPUs (AMD EPYC).", "r²SCAN single point with electric field gradients (6 atoms, 1,152 k-points): 13 s on 4 vCPUs (AMD EPYC).", "r²SCAN single point (6 atoms, 486 k-points): 11 s on 4 vCPUs (AMD EPYC).", "Together these used 3.2 vCPU-minutes."]}}